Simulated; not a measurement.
{"material": "amorphous Y₂₉Hf₂₈Al₂₅La₁₈ oxide", "nominal_atomic_percent": {"Al": 9.47, "Hf": 10.61, "La": 6.82, "O": 62.12, "Y": 10.98}, "how_its_cells_were_made": "The learned potential PET-MAD-S 1.6 cooled 6 melts of about 102 atoms (starting temperature 4200 to 4400 K) at 92 to 98 K/ps, with its pressure corrected to DFT's, to 45% of their starting temperature, and then to 300 K in a few ps. VASP, in r²SCAN+rVV10 without spin, then relaxed each glass's atoms and volume at 0 K. Springs kept the hot anions from pairing. So fast a quench leaves more disorder than a real glass has, and the composition may really crystallise or unmix.", "cell": "Number 5 of 6. One cell's values scatter about the glass's.", "atoms_in_the_cell": {"Al": 10, "Hf": 11, "La": 7, "O": 64, "Y": 11}, "structure": {"method": "A learned potential's quench, last relaxed in r²SCAN+rVV10 by our DFT code.", "cubic_cell_side_angstrom": 11.203, "positions_angstrom": {"Al": [[4.45, 1.6, 10.1], [5.17, 0.61, 5.21], [4.65, 5.71, 4.3], [5.29, 8.71, 1.46], [6.54, 4.06, 5.55], [2.29, 2.13, 4.78], [4.37, 4.6, 9.81], [2.04, 8.93, 1.84], [0.57, 11.08, 6.49], [7.84, 5.79, 3.96]], "Hf": [[9.53, 7.75, 9.96], [3.16, 6.22, 1.5], [10.35, 5.88, 1.28], [6.92, 1.72, 8.43], [9.13, 2.97, 3.57], [9.65, 11.11, 9.11], [11.04, 2.8, 6.15], [1.45, 8.66, 10.21], [7.01, 10.6, 11.01], [7.12, 0.1, 2.8], [8.65, 10.87, 5.75]], "La": [[0.7, 5.02, 9.4], [10.99, 0.18, 1.92], [3.52, 6.62, 7.32], [5.75, 3.24, 2.24], [6.53, 8.39, 8.54], [8.51, 4.92, 7.93], [1.03, 5.63, 4.1]], "O": [[2.45, 10.2, 9.55], [0.05, 0.77, 7.93], [6.94, 4.13, 0.54], [1.72, 7.35, 8.64], [9.96, 4.6, 10.96], [4.54, 8.65, 7.64], [10.41, 9.97, 6.26], [5.54, 0.89, 7.02], [8.37, 9.5, 9.65], [5.06, 6.94, 1.53], [4.81, 4.65, 5.74], [4.39, 10.19, 5.25], [1.58, 7.16, 5.78], [6.57, 3.29, 7.11], [7.87, 6.71, 9.44], [7.61, 9.2, 6.56], [1.11, 5.21, 1.62], [1.85, 9.91, 6.64], [6.12, 8.73, 11.06], [2.25, 7.53, 2.93], [8.16, 3.15, 9.19], [8.42, 0.61, 7.58], [0.67, 9.43, 0.78], [3.41, 5.1, 3.23], [10.47, 0.77, 10.66], [9.49, 1.67, 5.23], [2.58, 7.71, 0.33], [1.74, 10.21, 3.14], [10.47, 2.51, 2.11], [10.86, 9.29, 9.19], [10.66, 3.91, 7.71], [6.17, 5.32, 3.55], [3.77, 9.49, 1.73], [8.41, 10.41, 1.24], [6.41, 9.26, 2.74], [10.47, 4.06, 4.75], [5.21, 3.04, 9.4], [7.9, 1.88, 2.12], [10.59, 7.09, 2.9], [3.16, 4.61, 8.49], [8.75, 7.22, 0.71], [3.61, 4.72, 0.21], [7.79, 5.31, 5.68], [4.03, 2.02, 0.53], [3.25, 1.46, 8.75], [5.58, 0.31, 9.6], [9.01, 10.49, 3.72], [2.54, 2.22, 3.09], [11.17, 6.99, 10.87], [5.28, 1.11, 3.45], [7.87, 7.5, 4.05], [8.87, 4.91, 2.76], [5.3, 6.06, 9.46], [1.3, 3.11, 10.33], [6.83, 11.09, 4.86], [0.93, 1.12, 5.34], [1.73, 3.55, 5.7], [4.46, 7.32, 4.98], [7.17, 3.04, 4.28], [1.68, 0.91, 0.87], [3.67, 1.57, 5.63], [10.16, 6.76, 8.28], [5.83, 0.12, 1.19], [8.02, 0.88, 10.1]], "Y": [[6.19, 8.77, 4.92], [0.22, 8.15, 7.17], [8.8, 2.78, 0.08], [1.35, 1.01, 9.88], [3.75, 10.69, 7.69], [1.96, 3.12, 1.16], [3.57, 0.43, 2.08], [4.15, 2.97, 7.24], [8.92, 8.55, 2.58], [6.69, 6.21, 0.08], [2.69, 8.93, 4.7]]}}, "density": {"method": "The volume that VASP's r²SCAN+rVV10 gave after the learned potential's quench.", "known_error": "It was 4% from the measured density (root mean square) in 45 oxide glasses and dense films.", "g_per_cm3": 6.15}, "thermal_conductivity": {"method": "Calculated by the harmonic theory of Allen and Feldman, in r²SCAN+rVV10 without spin, by our plane-wave PAW DFT code. That relaxed the cell's atoms again at its volume, to 0.003 eV/Å, and found its force constants by perturbation theory, at 500 eV and Γ. They were interpolated to 4×4×4 wavevectors, with the long-ranged forces of the Born charges. A mode's diffusivity sums its couplings to the others by the heat flux, and we gave that sum's delta function a Gaussian's standard deviation of 1.1 meV, which is four spacings of the lower half of the modes. The modes have Bose–Einstein statistics, and the structure is frozen at every temperature. Anharmonicity, the long free paths of sound waves, any electrons' heat and a film's interfaces are left out.", "known_error": "It usually reads low, and it failed its check on films. For about 55 bulk oxide glasses at room temperature, it gave a median 0.8 of the measured value, and 0.65 to 1.1 for eight in ten. About a quarter of those were measured as diffusivities, which we multiplied by our own heat capacities. For 19 oxide and nitride films the median was 0.8 too, but that range was 0.5 to 1.6, and it predicted the changes between one laboratory's films no better than assuming none. In–Zn and In–Ga–Zn oxides read 0.45 to 0.75, and no oxide of Hf or Zr could be checked. Other temperatures are nearly unchecked, and the cold values can be much lower still, as Si₃N₄'s was at 100 K.", "at_300_k_w_per_m_k": 0.788, "along_x_y_and_z_at_300_k_w_per_m_k": [0.768, 0.807, 0.789], "by_temperature_w_per_m_k": {"100 K": 0.407, "150 K": 0.553, "200 K": 0.66, "250 K": 0.735, "300 K": 0.788, "400 K": 0.854, "500 K": 0.89, "600 K": 0.912}}, "dielectric_response": {"method": "Perturbation theory in r²SCAN+rVV10 by our DFT code, on a shifted 2×2×2 mesh, with the ions' part from the harmonic modes at Γ. One soft mode can dominate that part in a cell.", "known_error": "These weren't themselves checked against measurements. In 356 oxide cells both constants were a median 2% above those of a method in VASP, whose static constant erred by about 25% against measured oxides. That one was 1.6 to 1.8 times too high for five of nine films with much La or Zr, and only 0.4 to 0.6 of the four highest measured constants, those of Nb₂O₅, SrTa₂O₆, LaLuO₃ and a bismuth borate.", "electronic_dielectric_constant": 3.78, "static_dielectric_constant": 16.9, "mean_born_charges_e": {"Al": 2.74, "Hf": 4.68, "La": 4.12, "O": -2.33, "Y": 3.75}}, "run_times": ["r²SCAN+rVV10 relaxation, perturbation theory with a field and Allen–Feldman sums in our DFT code (103 atoms): 707 s on 16 vCPUs (AMD EPYC)."]}